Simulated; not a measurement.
{"step": "Ta(CH3O)3N* + H* → Ta(CH3O)2N* + CH3OH*", "face": "ε-TaN(10-11)", "about": "Part of a network of reactions for the thermal atomic layer deposition of TaN on itself. The slab was cut from the crystal at rev-vdW-DF2's lattice (a = 5.210, c = 2.913 Å), and is 9.2 Å thick, with its lowest 58% of atoms held and N outermost. In rev-vdW-DF2 it had the lowest surface energy of 12 endings with the film's own formula, of 4 low-index faces that aren't polar, each in its smallest cell. In rev-vdW-DF2's tests of this slab with Cl, CO and an adatom, a finer k-mesh than the energies' moved an energy of adsorption by up to 0.02 eV (0.7%), a wider cell (where the site was the same) by 0.006 eV (0.3%), and more held layers by 0.03 eV (1.1%), where the percentages are of those energies' mean size. Vibrations are taken on a rigid slab, so by the reduced mass the stretch of a bond to one of its N, other than H's, can be a quarter or more too low. The film is taken to be this form of the crystal, though it may grow in another, or be amorphous.", "method": "Plane-wave PAW DFT in our DFT code. rev-vdW-DF2 made the structures and vibrations, from starts that learned potentials proposed, and r²SCAN+rVV10, optB88-vdW and RPBE are single points on those structures. optB88-vdW is close kin to rev-vdW-DF2, so their agreement shows little, and RPBE has no dispersion, so it binds large fragments too weakly. A star marks what is adsorbed. Each fragment is alone in its cell on a clean face, where a film that grows is crowded and rough. Energies are electronic, with no zero-point energy unless they say so. The slab is Ta48N48, with its lowest 56 atoms held, in a cell of 1.12 nm² by 27.5 Å, with a dipole correction. Its k-mesh is 2×2 shifted for structures and 3×3 shifted for energies, which are extrapolated from a Gaussian smearing of 0.2 eV. Each energy had a search for lower electronic states. rev-vdW-DF2's also tested for a magnet, and the other methods have spin only where it found one. Wavenumbers are with the slab held still, so by the reduced mass the stretch of a bond to one of its atoms is too low, by up to about half where that atom is much the lighter. Reactants and products are each at their lowest found, and apart, from runs that aren't among those timed here. Atoms count as bonded within 1.22 times the sum of their covalent radii plus 0.1 Å, and hollows of different stacking aren't told apart.", "search": "The learned potential PET-MAD began 18 scans and 40 guesses with the bonds half made, and refined the lowest, which it also tried at 24 other places. Another learned potential climbed from 32 copies of the lowest tops. DFT tried 2 of the lowest paths, and a lower one may exist. Moves between sites and conformers are taken to be faster than the step. One calculator jumped between all these structures, which is the likely cause of any warning on its trajectory's energy.", "known_errors": ["Against 15 barriers of small molecules on Ru, Rh, Ir and NiAl, derived from measurements (three are those of functionals that match molecular beams, one of them RPBE), the mean absolute error was 0.41 eV (46% of the mean size) in rev-vdW-DF2, 0.50 (55%) in r²SCAN+rVV10, 0.35 (39%) in optB88-vdW and 0.16 (18%) in RPBE. On average rev-vdW-DF2 put the 7 from the gas 0.56 eV (77%) too low, the 5 splittings on the surface 0.29 eV (31%) too low and the 3 recombinations 0.28 eV (22%) too high. In rev-vdW-DF2, 29 differences between them of over 0.2 eV (0.87 on average) were 58% off, and 86% had the right sign. So rev-vdW-DF2 missed our pass mark (0.2 eV and 25%, with differences under 50% off and 85% right in sign). RPBE met it. Trends between faces are barely tested. No measured case had a halogen, a precursor or a large ligand, or was on Mo or a silicide.", "In all 26 whole reactions that were checked against tabulated enthalpies (of metal halides, carbonyls and RuO₄), all four methods put the way from the gaseous precursor to the film too far uphill, by a mean 1.6 to 1.9 eV a molecule (47% to 57% of the mean size). Their spread doesn't show this error, and how it's shared among the steps is unknown.", "A random 162 steps were searched again on PET-MAD alone, about three times as hard and from another seed. In rev-vdW-DF2 its top was over 0.1 eV lower (about 14% of a typical barrier) in 24, and that much higher in 11. Only 10 of the lower ones were converged saddles that lead to the products, and those were at most 0.5 eV lower.", "As a test of the program alone, VASP made r²SCAN+rVV10 single points on the same structures for 1099 steps of smaller fragments without spin. Its barriers differed from our DFT code's by a mean 0.004 eV (0.6% of their mean size), and by at most 0.03."], "outcome": "The top is a saddle that was converged on DFT's forces, with a negative curvature along its mode. DFT relaxations from its two sides gave the structures before and after it. Those could stop at 0.05 eV/Å, so either may be a shelf and no true minimum. It's the highest point of a path of several stages, not all of which DFT followed.", "top_above_the_reactants_eV": {"rev-vdW-DF2": 2.11, "r²SCAN+rVV10": 2.27, "optB88-vdW": 2.18, "RPBE": 2.16, "range": "0.16 eV, 7% of their mean size (0.16 eV without RPBE)"}, "reaction_energy_eV": {"rev-vdW-DF2": 1.07, "r²SCAN+rVV10": 1.09, "optB88-vdW": 1.09, "RPBE": 0.84, "range": "0.25 eV, 24% of their mean size (0.02 eV without RPBE)", "signs": "agree"}, "rates": {"about": "By transition-state theory, at kT/h over the highest in free energy of the top and the two sides, with no tunnelling, diffusion or count of equivalent paths. Where two fragments meet, a constant is per site, and is to be multiplied by both coverages. The adsorbate's atoms vibrate harmonically on a rigid slab, with imaginary modes and those under 50 cm⁻¹ raised to that, which understates the entropy of what is loosely bound.", "°C": [200, 300, 400], "forward": {"rev-vdW-DF2_zero_point_change_to_the_top_eV": -0.08, "rev-vdW-DF2_prefactor_over_the_top_at_300_°C_per_s": "8.0e+12", "log10_rate_constant_per_s": {"rev-vdW-DF2": [-8.9, -5.0, -2.3], "r²SCAN+rVV10": [-10.6, -6.4, -3.5], "optB88-vdW": [-9.6, -5.6, -2.8], "RPBE": [-9.4, -5.5, -2.7], "range": [1.7, 1.4, 1.2], "range_without_RPBE": [1.7, 1.4, 1.2]}}, "backward": {"rev-vdW-DF2_zero_point_change_to_the_top_eV": -0.19, "rev-vdW-DF2_prefactor_over_the_top_at_300_°C_per_s": "5.3e+12", "log10_rate_constant_per_s": {"rev-vdW-DF2": [3.6, 5.3, 6.4], "r²SCAN+rVV10": [2.1, 4.0, 5.4], "optB88-vdW": [3.1, 4.8, 6.0], "RPBE": [0.6, 2.8, 4.3], "range": [3.0, 2.5, 2.1], "range_without_RPBE": [1.5, 1.3, 1.0]}}}, "in_rev-vdW-DF2": {"apart": {"Ta(CH3O)3N*": "Ta to 2 N and 4 Ta; O to 1 Ta (×2); N to 2 Ta", "H*": "H to 2 Ta", "Ta(CH3O)2N*": "Ta to 1 N and 4 Ta; O to 1 Ta; N to 2 Ta", "CH3OH*": "O to 1 Ta"}, "along_the_path": {"before": {"eV_against_the_top_on_the_structures_mesh": -2.06, "parting_Ta1–O11_Å": 2.06, "forming_O11–H18_Å": 2.43, "bonded": "Ta to 2 N and 4 Ta; O to 1 Ta (×2); N to 2 Ta; H to 2 Ta"}, "top": {"eV_against_the_top_on_the_structures_mesh": 0.0, "parting_Ta1–O11_Å": 2.22, "forming_O11–H18_Å": 1.25, "bonded": "Ta to 2 N and 4 Ta; O to 1 Ta (×2); N to 2 Ta; H to 1 Ta"}, "after": {"eV_against_the_top_on_the_structures_mesh": -0.45, "parting_Ta1–O11_Å": 2.35, "forming_O11–H18_Å": 1.0, "bonded": "Ta to 2 N and 4 Ta; O to 1 Ta; N to 2 Ta"}}, "at_the_top": {"bonds_to_the_slab_Å": {"Ta1–N(s)": [2.11, 2.16], "Ta1–Ta(s)": [2.75, 3.3, 3.32, 3.46], "O11–Ta(s)": [2.56], "O16–Ta(s)": [2.07], "N17–Ta(s)": [2.03, 2.16], "H18–Ta(s)": [2.11]}, "own_bonds_Å": {"Ta1–O6": 1.91, "C2–O6": 1.41, "Ta1–O11": 2.22, "C7–O11": 1.44, "Ta1–O16": 2.19, "C12–O16": 1.44, "Ta1–N17": 1.99, "O11–H18": 1.25}, "bader_charge_e": -0.67, "bader_charges_e": {"Ta1": 2.47, "C2": 0.53, "O6": -1.13, "C7": 0.46, "O11": -1.09, "C12": 0.47, "O16": -1.19, "N17": -1.46}, "work_function_eV": {"clean": 4.28, "with_it": 3.45}, "d_band_centre_of_the_bonded_atoms_when_clean_eV": 0.92, "largest_move_of_a_slab_atom_Å": 0.13, "wavenumbers_cm-1": "1239i 45 56 61 76 88 90 106 113 140 156 163 174 179 213 230 235 286 298 333 383 433 493 517 678 804 984 991 1093 1114 1126 1131 1136 1144 1153 1193 1406 1413 1417 1419 1430 1434 1436 1440 1442 2896 2929 2930 2954 2984 2999 3003 3015 3030", "structure_Å": "Ta1 0.00 0.00 1.14; C2 -1.48 -1.42 3.51; H3 -1.22 -1.56 4.57; H4 -2.44 -0.88 3.43; H5 -1.59 -2.41 3.04; O6 -0.46 -0.69 2.86; C7 0.24 2.89 2.59; H8 0.58 3.92 2.37; H9 -0.86 2.85 2.48; H10 0.54 2.59 3.60; O11 0.85 1.99 1.65; C12 2.85 -0.02 2.69; H13 3.30 0.98 2.67; H14 2.15 -0.12 3.53; H15 3.66 -0.77 2.79; O16 2.14 -0.27 1.46; N17 -1.63 1.00 0.59; H18 1.74 2.58 0.99; Ta(s) -1.33 -0.06 -1.27; Ta(s) 0.68 2.58 -0.83; Ta(s) 0.63 -2.72 -0.90; N(s) 0.76 0.49 -0.83; Ta(s) 2.88 -0.13 -0.46; N(s) -0.81 -1.66 0.12; Ta(s) -2.47 2.53 -0.47"}}, "run_times": ["a search for a fragment's poses with the learned potential PET-MAD (113 atoms): 1,703 s on 16 vCPUs (Intel Xeon).", "a search for a step's saddles with the learned potential PET-MAD (114 atoms): 2,486 s on 16 vCPUs (AMD EPYC).", "rev-vdW-DF2 search for a saddle and its ends in our DFT code, with the learned potential PET-MAD choosing the steps (114 atoms): 2,442 s on 16 vCPUs (AMD EPYC).", "rev-vdW-DF2 relaxation of a slab in our DFT code (96 atoms): 72 s on 16 vCPUs (AMD EPYC).", "rev-vdW-DF2 single point on a slab in our DFT code, with a search for lower electronic states, 3 runs (96 to 114 atoms): 88 to 1,608 s each on 16 vCPUs (AMD EPYC, Intel Xeon).", "r²SCAN+rVV10 single point on a slab in our DFT code, with a search for lower electronic states, 2 runs (96 to 114 atoms): 280 to 625 s each on 16 vCPUs (AMD EPYC).", "optB88-vdW single point on a slab in our DFT code, with a search for lower electronic states, 2 runs (96 to 114 atoms): 127 to 372 s each on 16 vCPUs (Intel Xeon).", "RPBE single point on a slab in our DFT code, with a search for lower electronic states, 2 runs (96 to 114 atoms): 103 to 133 s each on 16 vCPUs (Intel Xeon).", "searches for saddles and their ends with a learned potential, and not DFT (114 atoms): 44 s on one shared H100.", "rev-vdW-DF2 force constants of an adsorbate by finite differences in our DFT code, 3 runs (114 atoms): 1,363 to 1,719 s each on 16 vCPUs (AMD EPYC, Intel Xeon)."]}